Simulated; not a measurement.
{"material": "amorphous Si₂₃As₁₁Se₅₈Te₈", "family": "selector and phase-change alloys", "design": {"base": "Se", "second": "Te", "second_percent": 8, "third": "As", "third_percent": 11, "fourth": "Si", "fourth_percent": 23}, "nominal_atomic_percent": {"As": 11.0, "Se": 58.0, "Si": 23.0, "Te": 8.0}, "method": "A learned potential (a NEP) cooled 6 melts of about 100 atoms (starting temperature 1200 K) at 0.7 K/ps, under 0.3 GPa, and another, PET-MAD, annealed them. r²SCAN+rVV10 then relaxed each glass's atoms and volume at 0 K. The melts were cooled under a load, which was chosen to bring six trial glasses near their measured densities. So fast a quench leaves more disorder than a real glass has, and the composition may really crystallise or unmix. VASP then calculated the cells in r²SCAN+rVV10 at one k-point, without spin. A learned potential proposes how the ions follow a strain or a field, and directions in which it slides are pinned. That can leave one cell's modulus a fifth too high. The moduli are Voigt's averages, an upper bound. Neighbours are counted within 0.4 Å of the sum of their covalent radii but not across four-membered rings, and their means are over the atoms. The mean bond length averages each kind of bond's median. The formation energy is from the elements' crystals and molecules, with no correction. The electrons' responses are plain r²SCAN's. The spectrum is of independent electrons on a finer mesh, with the empty bands raised by HSE06's shift. Tauc's line is fitted where α is 100,000 to 400,000 per cm. The index is at 1550 nm, from that spectrum alone. The index leaves out the defects' absorption, below the Tauc gap or under 0.25 eV in r²SCAN. A nearly gapless cell's index can be a fifth from the others'.", "check_against_measurements": {"summary": "Against measurements on chalcogenide films and glasses, this method's mean error, and its root-mean-square error in a change, were: density 3% low and 4% (32 cases, and 1 with no value); Young's modulus 14% low and 20% (32 cases); index 7% high and 11% (18 cases); dielectric constant κ 4% high and 24% (8 cases, and 2 with no value); Tauc gap 22% low and 29% (27 cases). Over amorphous materials of all sorts, they were 1% high and 2% for 50 bond lengths, and 1% high and 13% for 53 coordination numbers. Between like materials the Tauc gap did no better than predicting no change. There were too few cases to judge dielectric constant κ. No formation energy or thermal conductivity was compared.", "properties": {"density": {"bar": "met", "least_change_taken_as_resolved": "10%"}, "Young's modulus": {"bar": "missed, with an error in a change of 20%, against a bar of 13% and 44% for predicting no change", "least_change_taken_as_resolved": "22%"}, "refractive index": {"bar": "missed, with an error in a change of 11%, against a bar of 3.5% and 22% for predicting no change", "least_change_taken_as_resolved": "13%"}, "mean bond length": {"bar": "missed, with an error in a change of 2.7% among films, against a bar of 2% and 22% for predicting no change", "least_change_taken_as_resolved": "4%"}, "mean coordination number": {"bar": "missed, with an error in a change of 13% (15% among films), against a bar of 10% and 69% for predicting no change", "least_change_taken_as_resolved": "17%"}}, "failed": {"Tauc gap, between like materials": "an error in a change of 29%, against a bar of 9% and 24% for predicting no change"}}, "remarks": ["Tauc's line is fitted to the cells' mean r²SCAN spectrum of independent electrons, raised by that much, where α is 100,000 to 400,000 cm⁻¹."], "density_g_per_cm3": {"mean": 3.674, "standard_error": 0.011, "cells": 6}, "youngs_modulus_gpa": {"mean": 11.429, "standard_error": 0.279, "cells": 5}, "refractive_index": {"mean": 2.287, "standard_error": 0.012, "cells": 4}, "static_dielectric_constant": {"mean": 6.833, "standard_error": 0.298, "cells": 3}, "tauc_gap_ev": {"mean": 2.015, "standard_error": 0.092, "cells": 4}, "mean_coordination": {"mean": 2.573, "standard_error": 0.003, "cells": 6}, "mean_bond_length_angstrom": {"mean": 2.353, "standard_error": 0.001, "cells": 6}, "formation_energy_ev_per_atom": {"mean": -0.278, "standard_error": 0.003, "cells": 6}, "neighbours": {"As": {"As": {"number": 0.273, "median_distance_angstrom": 2.492}, "Se": {"number": 2.106, "median_distance_angstrom": 2.43}, "Si": {"number": 0.061, "median_distance_angstrom": 2.387}, "Te": {"number": 0.561, "median_distance_angstrom": 2.65}}, "Se": {"As": {"number": 0.399, "median_distance_angstrom": 2.43}, "Si": {"number": 1.532, "median_distance_angstrom": 2.288}, "Te": {"number": 0.055, "median_distance_angstrom": 2.546}}, "Si": {"As": {"number": 0.029, "median_distance_angstrom": 2.387}, "Se": {"number": 3.862, "median_distance_angstrom": 2.288}, "Te": {"number": 0.094, "median_distance_angstrom": 2.525}}, "Te": {"As": {"number": 0.771, "median_distance_angstrom": 2.65}, "Se": {"number": 0.396, "median_distance_angstrom": 2.546}, "Si": {"number": 0.271, "median_distance_angstrom": 2.525}, "Te": {"number": 0.625, "median_distance_angstrom": 2.751}}}, "spectrum": {"note": "Near and below the gap it includes the defect states that so fast a quench leaves.", "photon_energy_ev": [1.0, 1.5, 2.0, 2.5, 3.0, 3.5, 4.0, 4.5, 5.0], "epsilon_2": [0.03, 0.022, 0.13, 0.809, 2.145, 3.479, 4.764, 5.315, 5.689]}, "notes_on_the_results": {"remarks": ["Cell 3 gave no response to a field. Its Born charges missed their sum rule by over 0.1 e an atom, as a stalled run's can, and it is left out.", "Cell 3 gave no elastic constants. They came out unstable, which this method's noise can cause.", "HSE06's highest filled and lowest empty levels at Γ, which may be a defect's, lie 2.29, 2.08, 2.14, 0.76 eV apart in the cells. It puts the six levels on each side of the gap 0.55 eV further apart, on average, than r²SCAN does.", "The cells' own indices are 2.268, 2.313, 2.266, 2.301, and those cells' mean density is 3.664 g/cm³."]}, "run_times": ["melt and quench on a learned NEP in LAMMPS, and an anneal on PET-MAD-S 1.6, 6 runs (98 to 102 atoms): 612 to 1,436 s each on 4 vCPUs (AMD EPYC, Intel Xeon).", "r²SCAN+rVV10 relaxation in VASP, 6 runs (98 to 102 atoms): 363 to 2,121 s each on 16 vCPUs (AMD EPYC, Intel Xeon).", "r²SCAN response to a field in VASP, 4 runs (98 to 102 atoms): 873 to 1,876 s each on 16 vCPUs (AMD EPYC, Intel Xeon).", "r²SCAN+rVV10 force constants in VASP, 3 runs (98 to 102 atoms): 683 to 791 s each on 16 vCPUs (AMD EPYC).", "r²SCAN+rVV10 elastic constants in VASP, 5 runs (98 to 102 atoms): 705 to 1,114 s each on 16 vCPUs (AMD EPYC, Intel Xeon).", "HSE06 levels in VASP, 4 runs (98 to 102 atoms): 142 to 298 s each on 16 vCPUs (AMD EPYC, Intel Xeon).", "r²SCAN optical spectrum in VASP, 4 runs (98 to 102 atoms): 420 to 850 s each on 16 vCPUs (AMD EPYC, Intel Xeon).", "r²SCAN+rVV10 elastic constants in VASP, with no result: 761 s on 16 vCPUs (Intel Xeon)."]}